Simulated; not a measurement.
{"formula": "ZnInGaO4", "space_group": "Cmcm", "property": "point defect", "of": {"defect": "Sn on In's site"}, "method": {"name": "HSE06 supercell at one k-point, with the atoms held where r²SCAN left them after a search in PBEsol, and corrected for its size", "program": "VASP 6.6.1, with our DFT code for the band gap and the permittivities, and pydefect 0.10.1 for the correction", "known_error": "Twenty donors' levels were 0.13 eV from measured ones on average, but the eight deeper than 0.1 eV were 0.3 off and the worst 1.2."}, "notes": ["Charges from +1 to −1 were calculated, in a supercell of 84 atoms whose images lie 9.8 Å apart. There, at one mean-value k-point, away from Γ, VASP relaxed eight defect structures with PBEsol, and then, with r²SCAN, the best at each charge that the defect held. A relaxation stops, often at its first step in the second functional, once it is predicted to gain under 4 meV more in the first or 8 meV in the second, and that gain is counted. One that runs out of steps may have up to 50 meV left. The size correction (after Kumagai and Oba) uses a static permittivity of 9 to 23 by axis.", "Only the nearest neighbours are listed, so longer bonds may be left out.", "The remaining notes are on the crystal's structure and ground state.", "The gap of an oxide of Zn, Cd, In or tetravalent Sn in r²SCAN is often half the real one."], "caution": "Some of these results are doubtful; see the notes after them.", "structure": {"cell": {"a": 5.797, "b": 8.96, "c": 6.419}, "sites": [["Zn", "4c", 0, 0.3383, 0.25], ["In", "4a", 0, 0, 0], ["Ga", "4c", 0, 0.6536, 0.25], ["O", "8f", 0, 0.2367, 0.5119], ["O", "8g", 0.2389, 0.5086, 0.25]], "relaxed_in": "r²SCAN", "starting_structure": "a calculated one from the Alexandria database"}, "values": {"host_band_gap_eV": 2.74, "stable_charges": [1, 0], "transition_levels": [{"charges": "+1/0", "above_valence_band_eV": 2.72, "below_conduction_band_eV": 0.02, "kind": "shallow donor"}]}, "ground_state": {"method": "r²SCAN", "program": "our DFT code", "energy_above_hull_meV_per_atom": 62, "magnetic_order": "none"}, "notes_on_the_results": {"notes": ["VASP then ran HSE06 on two of the defect's structures and on the perfect cell, with the atoms held. Those are the states that were stable in r²SCAN or might become so, and the hybrid hasn't tested any other charge. The valence-band top is the perfect cell's highest level, moved by r²SCAN's step from its k-point to the true top, and the gap of 2.7 eV is HSE06's by our DFT code.", "As the Fermi level rises through the gap, the defect's charge goes from +1 to 0. (+1/0) is shallow: no deeper state of its electron was found, and a hydrogen-like model with a calculated band mass of 0.22 free-electron masses binds it by roughly 0.021 eV. No negative state was found to be stable in the gap.", "Counting from the valence-band top, the study from r²SCAN's energies, in the same gap, has (+1/0) shallow, about 0.021 eV from the conduction-band bottom by a hydrogen-like model.", "At a charge of +1, it has 6 O at 2.05 to 2.12 Å, where In had 6 O at 2.12 to 2.21 Å.", "In HSE06 some of the charge is in a band at a charge of 0, so that state is left out.", "At a charge of −1 the extra electrons spread widely from each of the search's usual starting structures that settled in PBEsol, whose conduction band lies too low. So four distorted starting structures were relaxed again at a k-point where that band lies 0.96 eV higher. None gave a settled structure with those electrons localised in the gap. A DX centre isn't ruled out.", "These further numbers aren't settled. A state at a charge of 0 isn't counted, since some of the charge is in a band. If it is counted, then by HSE06's own states, at +1 and 0, (+1/0) lies 0.57 eV inside the conduction band. The energy of so spread an electron depends on the cell. At its one k-point, the perfect crystal's lowest empty level lies 0.94 eV above the conduction-band bottom, and the electron gains up to 0.13 eV by exchange with itself.", "A shallow level's depth isn't the hybrid's own, since the model takes its mass and permittivity from the study in r²SCAN. HSE06 often makes so wide a gap too narrow, by a few tenths of an eV or, in the widest, by over 2 eV, so levels may lie further from one edge or both than is given, and one just inside the true gap may be missed.", "The remaining notes are on the crystal's structure and ground state.", "Another structure of this formula, one from the Materials Project in space group R3m, lies 40 meV per atom below the crystal."]}, "run_times": {"this_property": ["Our DFT code, r²SCAN single point (14 atoms, 60 k-points): 9 s on 4 vCPUs (AMD EPYC).", "Our DFT code, HSE06 single point (14 atoms, 64 k-points): 37 s on 16 vCPUs (AMD EPYC).", "Our DFT code, r²SCAN single point with band energies (14 atoms, 180 k-points, bands at 4 k-points): 11 s on 4 vCPUs (AMD EPYC).", "Our DFT code, r²SCAN DFPT Γ-point phonons, permittivity and Born charges with their ground state (14 atoms, 96 k-points, further k-points of its own for the field's response): 45 s on 16 vCPUs (AMD EPYC).", "pydefect, finite-size charge corrections, 9 runs: 2 to 3 s each on 4 vCPUs (AMD EPYC), summing to 25 s.", "Its runs, timed or not, include those on the perfect crystal, and the semilocal search for the defect's structures."]}}